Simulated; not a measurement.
{"material": "amorphous Si₀.₆Al₀.₄O₁.₁N₀.₄₇ on 4H-SiC", "family": "amorphous insulators on GaN and silicon carbide", "design": {"channel": "4H-SiC", "host": "Si", "guest": "Al", "share": 0.4, "nitrogen": 0.3}, "what": "one periodic stack of amorphous Si₀.₆Al₀.₄O₁.₁N₀.₄₇ and 4H-SiC(0001), with two interfaces", "formula": "Al18C120H24N24O57Si147", "method": "Quenched from the melt with the learned potential PET-MAD, and partly relaxed in r²SCAN with the channel's inner planes held. The barriers use this stack's line-up, HSE06 edges for the channel, and dielectric-dependent PBE0 edges for the vibrating glass. The channel is two mirrored halves, whose backs are capped with hydrogen and face each other across a gap.", "check_against_measurements": {"summary": "Barriers for holes were compared with 18 photoemission values from three groups, mostly of simple oxides on GaN. A change of insulator within one group's values was 0.63 eV off, against 1.03 eV for predicting no change, but among the metal oxides alone it was hardly better than predicting no change. Barriers for electrons failed the same check (1.6 eV off, no better than no change), and oxynitrides, the interface's own dipole and the other properties are unchecked.", "properties": {"barrier for holes": {"bar": "missed, with an error in a change of 0.63 eV, where 0.5 was allowed and predicting no change gives 1.03", "least_change_taken_as_resolved": "0.65 eV"}}, "failed": {"barrier for electrons": "an error in a change of 1.63 eV, against a bar of 0.50 and 1.60 for predicting no change"}}, "known_limit": "Against 12 measured cases on GaN and SiC, ten of this method's conduction edges were within about 0.8 eV, as often high as low. MgO's was about 3 eV too low, and that of an oxide of Al and Ti 1.5 eV too high. So a change in the barrier for electrons between insulators was no better than predicting none.", "caveats": ["By our own rule, a cell is partly crystallised if its cations' strongest Bragg peak is over half a perfect crystal's. Glassy ones have 0.15 to 0.4 of it, and some lie between.", "The hybrid's gaps of these glasses can miss those of real films by about 2 eV either way. Silica's is 9.9 eV against a measured 8.9 (Afanas'ev and Stesmans, 2000), and MgO's barriers on GaN are 2.3 eV for holes and 0.1 for electrons, against a measured 1.2 and 2.8 (Supardan and colleagues, 2019)."], "against_photoemission": "This very pair wasn't compared. In the check's SiO₂ on 4H-SiC, the insulator's conduction edge over the channel's valence edge is 0.13 eV above one group's measured value, and the barrier for holes is 0.88 eV above one group's measured value. Nitrogen moves the valence edge, and this design may miss by another amount.", "quench_ps": 13.8, "partly_crystallised": false, "strongest_bragg_peak_of_the_cations": 0.178, "barriers_ev": {"electrons": 1.748, "holes": 1.397}, "r2scan_gap_at_one_k_point_ev": 2.129, "largest_force_left_ev_angstrom": 0.077, "structure_from_learned_potential": {"lattice_angstrom": [[9.228, 5.328, 0.0], [-9.228, 5.328, 0.0], [0.0, 0.0, 44.802]], "sites_fractional": [["Si", 0.0173, 0.5054, 0.6148], ["Si", 0.1612, 0.8332, 0.6122], ["Si", 0.9996, 0.0031, 0.611], ["Si", 0.1638, 0.3288, 0.6114], ["Si", 0.3401, 0.6736, 0.6085], ["Si", 0.3273, 0.1658, 0.6106], ["Si", 0.4908, 0.4942, 0.612], ["Si", 0.6694, 0.8352, 0.6116], ["Si", 0.503, 0.0054, 0.6104], ["Si", 0.6645, 0.3333, 0.6138], ["Si", 0.8338, 0.6728, 0.6162], ["Si", 0.828, 0.1665, 0.6128], ["C", 0.1698, 0.6717, 0.5973], ["C", 0.3308, 0.9984, 0.5981], ["C", 0.1645, 0.1663, 0.5958], ["C", 0.3293, 0.4991, 0.5971], ["C", 0.5066, 0.84, 0.5968], ["C", 0.4989, 0.3332, 0.5977], ["C", 0.6644, 0.6633, 0.5996], ["C", 0.8333, 0.0021, 0.5977], ["C", 0.6671, 0.1715, 0.5968], ["C", 0.8399, 0.5043, 0.6032], ["C", 0.9963, 0.8338, 0.5982], ["C", 0.999, 0.3334, 0.5991], ["Si", 0.1664, 0.6673, 0.5554], ["Si", 0.3325, 0.9994, 0.5556], ["Si", 0.1662, 0.1666, 0.5547], ["Si", 0.3323, 0.499, 0.5551], ["Si", 0.5018, 0.8351, 0.555], ["Si", 0.5, 0.3332, 0.5557], ["Si", 0.6668, 0.6657, 0.5563], ["Si", 0.8333, 0.0006, 0.5556], ["Si", 0.6669, 0.1679, 0.5554], ["Si", 0.8349, 0.501, 0.5574], ["Si", 0.9989, 0.833, 0.5558], ["Si", 0.9995, 0.3335, 0.5562], ["C", 0.1667, 0.5, 0.5415], ["C", 0.3333, 0.8333, 0.5415], ["C", 0.1667, 1.0, 0.5415], ["C", 0.3333, 0.3333, 0.5415], ["C", 0.5, 0.6667, 0.5415], ["C", 0.5, 0.1667, 0.5415], ["C", 0.6667, 0.5, 0.5415], ["C", 0.8333, 0.8333, 0.5415], ["C", 0.6667, 1.0, 0.5415], ["C", 0.8333, 0.3333, 0.5415], ["C", 0.0, 0.6667, 0.5415], ["C", 0.0, 0.1667, 0.5415], ["Si", 0.1667, 0.5, 0.4993], ["Si", 0.3333, 0.8333, 0.4993], ["Si", 0.1667, 1.0, 0.4993], ["Si", 0.3333, 0.3333, 0.4993], ["Si", 0.5, 0.6667, 0.4993], ["Si", 0.5, 0.1667, 0.4993], ["Si", 0.6667, 0.5, 0.4993], ["Si", 0.8333, 0.8333, 0.4993], ["Si", 0.6667, 1.0, 0.4993], ["Si", 0.8333, 0.3333, 0.4993], ["Si", 0.0, 0.6667, 0.4993], ["Si", 0.0, 0.1667, 0.4993], ["C", 0.1667, 0.6667, 0.4852], ["C", 0.3333, 0.0, 0.4852], ["C", 0.1667, 0.1667, 0.4852], ["C", 0.3333, 0.5, 0.4852], ["C", 0.5, 0.8333, 0.4852], ["C", 0.5, 0.3333, 0.4852], ["C", 0.6667, 0.6667, 0.4852], ["C", 0.8333, 0.0, 0.4852], ["C", 0.6667, 0.1667, 0.4852], ["C", 0.8333, 0.5, 0.4852], ["C", 0.0, 0.8333, 0.4852], ["C", 0.0, 0.3333, 0.4852], ["Si", 0.1667, 0.6667, 0.4431], ["Si", 0.3333, 0.0, 0.4431], ["Si", 0.1667, 0.1667, 0.4431], ["Si", 0.3333, 0.5, 0.4431], ["Si", 0.5, 0.8333, 0.4431], ["Si", 0.5, 0.3333, 0.4431], ["Si", 0.6667, 0.6667, 0.4431], ["Si", 0.8333, 0.0, 0.4431], ["Si", 0.6667, 0.1667, 0.4431], ["Si", 0.8333, 0.5, 0.4431], ["Si", 0.0, 0.8333, 0.4431], ["Si", 0.0, 0.3333, 0.4431], ["C", 1.0, 0.5, 0.4291], ["C", 0.1667, 0.8333, 0.4291], ["C", 0.0, 0.0, 0.4291], ["C", 0.1667, 0.3333, 0.4291], ["C", 0.3333, 0.6667, 0.4291], ["C", 0.3333, 0.1667, 0.4291], ["C", 0.5, 0.5, 0.4291], ["C", 0.6667, 0.8333, 0.4291], ["C", 0.5, 1.0, 0.4291], ["C", 0.6667, 0.3333, 0.4291], ["C", 0.8333, 0.6667, 0.4291], ["C", 0.8333, 0.1667, 0.4291], ["Si", 1.0, 0.5, 0.3869], ["Si", 0.1667, 0.8333, 0.3869], ["Si", 0.0, 0.0, 0.3869], ["Si", 0.1667, 0.3333, 0.3869], ["Si", 0.3333, 0.6667, 0.3869], ["Si", 0.3333, 0.1667, 0.3869], ["Si", 0.5, 0.5, 0.3869], ["Si", 0.6667, 0.8333, 0.3869], ["Si", 0.5, 1.0, 0.3869], ["Si", 0.6667, 0.3333, 0.3869], ["Si", 0.8333, 0.6667, 0.3869], ["Si", 0.8333, 0.1667, 0.3869], ["C", 0.1667, 0.6667, 0.3728], ["C", 0.3333, 0.0, 0.3728], ["C", 0.1667, 0.1667, 0.3728], ["C", 0.3333, 0.5, 0.3728], ["C", 0.5, 0.8333, 0.3728], ["C", 0.5, 0.3333, 0.3728], ["C", 0.6667, 0.6667, 0.3728], ["C", 0.8333, 0.0, 0.3728], ["C", 0.6667, 0.1667, 0.3728], ["C", 0.8333, 0.5, 0.3728], ["C", 0.0, 0.8333, 0.3728], ["C", 0.0, 0.3333, 0.3728], ["H", 0.1667, 0.6667, 0.3489], ["H", 0.3333, 0.0, 0.3489], ["H", 0.1667, 0.1667, 0.3489], ["H", 0.3333, 0.5, 0.3489], ["H", 0.5, 0.8333, 0.3489], ["H", 0.5, 0.3333, 0.3489], ["H", 0.6667, 0.6667, 0.3489], ["H", 0.8333, 0.0, 0.3489], ["H", 0.6667, 0.1667, 0.3489], ["H", 0.8333, 0.5, 0.3489], ["H", 0.0, 0.8333, 0.3489], ["H", 0.0, 0.3333, 0.3489], ["Si", 0.0021, 0.5025, 0.9976], ["Si", 0.1612, 0.832, 0.999], ["Si", 0.9997, 0.0033, 0.0029], ["Si", 0.1755, 0.3388, 0.9987], ["Si", 0.3366, 0.6708, 0.0009], ["Si", 0.3415, 0.1701, 0.9972], ["Si", 0.5062, 0.5075, 0.9983], ["Si", 0.6694, 0.8429, 0.0016], ["Si", 0.5007, 0.0031, 0.0007], ["Si", 0.6647, 0.333, 0.0016], ["Si", 0.8312, 0.6735, 0.0009], ["Si", 0.839, 0.1752, 0.0025], ["C", 0.1657, 0.6674, 0.0132], ["C", 0.332, 0.0001, 0.0131], ["C", 0.1724, 0.1699, 0.0128], ["C", 0.3383, 0.504, 0.0135], ["C", 0.5008, 0.838, 0.0145], ["C", 0.5009, 0.3374, 0.0138], ["C", 0.667, 0.6728, 0.0145], ["C", 0.8354, 0.0073, 0.0157], ["C", 0.6681, 0.168, 0.015], ["C", 0.835, 0.5039, 0.0121], ["C", 0.9986, 0.8354, 0.0149], ["C", 0.007, 0.3408, 0.0138], ["Si", 0.1659, 0.6662, 0.0558], ["Si", 0.3327, 0.0, 0.0557], ["Si", 0.1688, 0.1679, 0.0557], ["Si", 0.3341, 0.5002, 0.0558], ["Si", 0.4998, 0.8341, 0.0566], ["Si", 0.4993, 0.3338, 0.0559], ["Si", 0.6662, 0.6672, 0.0565], ["Si", 0.8335, 0.0012, 0.0573], ["Si", 0.6665, 0.1664, 0.0569], ["Si", 0.8342, 0.501, 0.0558], ["Si", 0.9999, 0.8334, 0.0567], ["Si", 0.0021, 0.3356, 0.0562], ["C", 0.1667, 0.5, 0.0701], ["C", 0.3333, 0.8333, 0.0701], ["C", 0.1667, 1.0, 0.0701], ["C", 0.3333, 0.3333, 0.0701], ["C", 0.5, 0.6667, 0.0701], ["C", 0.5, 0.1667, 0.0701], ["C", 0.6667, 0.5, 0.0701], ["C", 0.8333, 0.8333, 0.0701], ["C", 0.6667, 1.0, 0.0701], ["C", 0.8333, 0.3333, 0.0701], ["C", 0.0, 0.6667, 0.0701], ["C", 0.0, 0.1667, 0.0701], ["Si", 0.1667, 0.5, 0.1124], ["Si", 0.3333, 0.8333, 0.1124], ["Si", 0.1667, 1.0, 0.1124], ["Si", 0.3333, 0.3333, 0.1124], ["Si", 0.5, 0.6667, 0.1124], ["Si", 0.5, 0.1667, 0.1124], ["Si", 0.6667, 0.5, 0.1124], ["Si", 0.8333, 0.8333, 0.1124], ["Si", 0.6667, 1.0, 0.1124], ["Si", 0.8333, 0.3333, 0.1124], ["Si", 0.0, 0.6667, 0.1124], ["Si", 0.0, 0.1667, 0.1124], ["C", 0.1667, 0.6667, 0.1265], ["C", 0.3333, 0.0, 0.1265], ["C", 0.1667, 0.1667, 0.1265], ["C", 0.3333, 0.5, 0.1265], ["C", 0.5, 0.8333, 0.1265], ["C", 0.5, 0.3333, 0.1265], ["C", 0.6667, 0.6667, 0.1265], ["C", 0.8333, 0.0, 0.1265], ["C", 0.6667, 0.1667, 0.1265], ["C", 0.8333, 0.5, 0.1265], ["C", 0.0, 0.8333, 0.1265], ["C", 0.0, 0.3333, 0.1265], ["Si", 0.1667, 0.6667, 0.1686], ["Si", 0.3333, 0.0, 0.1686], ["Si", 0.1667, 0.1667, 0.1686], ["Si", 0.3333, 0.5, 0.1686], ["Si", 0.5, 0.8333, 0.1686], ["Si", 0.5, 0.3333, 0.1686], ["Si", 0.6667, 0.6667, 0.1686], ["Si", 0.8333, 0.0, 0.1686], ["Si", 0.6667, 0.1667, 0.1686], ["Si", 0.8333, 0.5, 0.1686], ["Si", 0.0, 0.8333, 0.1686], ["Si", 0.0, 0.3333, 0.1686], ["C", 1.0, 0.5, 0.1825], ["C", 0.1667, 0.8333, 0.1825], ["C", 0.0, 0.0, 0.1825], ["C", 0.1667, 0.3333, 0.1825], ["C", 0.3333, 0.6667, 0.1825], ["C", 0.3333, 0.1667, 0.1825], ["C", 0.5, 0.5, 0.1825], ["C", 0.6667, 0.8333, 0.1825], ["C", 0.5, 1.0, 0.1825], ["C", 0.6667, 0.3333, 0.1825], ["C", 0.8333, 0.6667, 0.1825], ["C", 0.8333, 0.1667, 0.1825], ["Si", 1.0, 0.5, 0.2248], ["Si", 0.1667, 0.8333, 0.2248], ["Si", 0.0, 0.0, 0.2248], ["Si", 0.1667, 0.3333, 0.2248], ["Si", 0.3333, 0.6667, 0.2248], ["Si", 0.3333, 0.1667, 0.2248], ["Si", 0.5, 0.5, 0.2248], ["Si", 0.6667, 0.8333, 0.2248], ["Si", 0.5, 1.0, 0.2248], ["Si", 0.6667, 0.3333, 0.2248], ["Si", 0.8333, 0.6667, 0.2248], ["Si", 0.8333, 0.1667, 0.2248], ["C", 0.1667, 0.6667, 0.2389], ["C", 0.3333, 0.0, 0.2389], ["C", 0.1667, 0.1667, 0.2389], ["C", 0.3333, 0.5, 0.2389], ["C", 0.5, 0.8333, 0.2389], ["C", 0.5, 0.3333, 0.2389], ["C", 0.6667, 0.6667, 0.2389], ["C", 0.8333, 0.0, 0.2389], ["C", 0.6667, 0.1667, 0.2389], ["C", 0.8333, 0.5, 0.2389], ["C", 0.0, 0.8333, 0.2389], ["C", 0.0, 0.3333, 0.2389], ["H", 0.1667, 0.6667, 0.2628], ["H", 0.3333, 0.0, 0.2628], ["H", 0.1667, 0.1667, 0.2628], ["H", 0.3333, 0.5, 0.2628], ["H", 0.5, 0.8333, 0.2628], ["H", 0.5, 0.3333, 0.2628], ["H", 0.6667, 0.6667, 0.2628], ["H", 0.8333, 0.0, 0.2628], ["H", 0.6667, 0.1667, 0.2628], ["H", 0.8333, 0.5, 0.2628], ["H", 0.0, 0.8333, 0.2628], ["H", 0.0, 0.3333, 0.2628], ["N", 0.7105, 0.238, 0.9192], ["Si", 0.8738, 0.3147, 0.9383], ["Si", 0.966, 0.5818, 0.7286], ["O", 0.6214, 0.1954, 0.7524], ["Al", 0.0292, 0.7824, 0.8088], ["O", 0.8493, 0.0379, 0.9219], ["N", 0.8838, 0.9008, 0.7618], ["O", 0.4006, 0.6232, 0.7561], ["O", 0.4078, 0.3761, 0.7057], ["N", 0.8438, 0.7064, 0.6558], ["N", 0.1199, 0.6218, 0.7536], ["O", 0.1085, 0.0223, 0.9225], ["O", 0.3385, 0.6773, 0.9647], ["Al", 0.9951, 0.0165, 0.8424], ["Al", 0.4081, 0.0733, 0.87], ["Si", 0.733, 0.2761, 0.8798], ["Si", 0.7978, 0.2802, 0.7561], ["O", 0.8467, 0.6688, 0.7991], ["Si", 0.2847, 0.1102, 0.9255], ["Si", 0.913, 0.8376, 0.7274], ["N", 0.6388, 0.7616, 0.7957], ["Si", 0.7126, 0.7668, 0.8754], ["O", 0.2892, 0.1252, 0.857], ["O", 0.676, 0.8671, 0.9659], ["O", 0.4581, 0.4727, 0.6478], ["O", 0.5498, 0.8922, 0.6932], ["O", 0.2189, 0.6923, 0.9211], ["Al", 0.9889, 0.8548, 0.9406], ["O", 0.3853, 0.9305, 0.8435], ["N", 0.3723, 0.919, 0.739], ["Al", 0.0628, 0.2269, 0.7816], ["Al", 0.2718, 0.7364, 0.8324], ["Al", 0.0213, 0.5081, 0.7921], ["O", 0.5096, 0.027, 0.6471], ["O", 0.6794, 0.835, 0.648], ["O", 0.8634, 0.1968, 0.9653], ["N", 0.1833, 0.3395, 0.9599], ["N", 0.379, 0.8086, 0.7933], ["N", 0.6488, 0.0295, 0.8116], ["Si", 0.4741, 0.9887, 0.8104], ["Si", 0.2716, 0.251, 0.7244], ["Al", 0.7025, 0.948, 0.7178], ["N", 0.3278, 0.2652, 0.9074], ["O", 0.7904, 0.672, 0.8673], ["O", 0.9156, 0.0892, 0.814], ["Si", 0.77, 0.0613, 0.8387], ["Si", 0.2636, 0.0765, 0.781], ["Al", 0.7685, 0.9934, 0.7811], ["O", 0.2664, 0.7542, 0.6904], ["N", 0.8029, 0.8625, 0.7044], ["O", 0.505, 0.0137, 0.9629], ["N", 0.4794, 0.093, 0.6981], ["Si", 0.2654, 0.2484, 0.8719], ["N", 0.7192, 0.7618, 0.9163], ["O", 0.1337, 0.8147, 0.649], ["O", 0.0783, 0.1612, 0.8699], ["Si", 0.4628, 0.1108, 0.7358], ["Si", 0.6749, 0.6136, 0.9391], ["O", 0.5842, 0.6355, 0.6903], ["O", 0.8071, 0.1562, 0.6483], ["Si", 0.1603, 0.1584, 0.662], ["N", 0.1635, 0.8891, 0.7795], ["N", 0.8186, 0.1964, 0.8634], ["O", 0.6188, 0.9079, 0.7538], ["O", 0.5489, 0.8866, 0.917], ["Si", 0.8277, 0.5856, 0.8923], ["O", 0.66, 0.3068, 0.9658], ["Al", 0.4709, 0.1675, 0.6628], ["Si", 0.4062, 0.9013, 0.7023], ["Si", 0.2351, 0.6169, 0.6688], ["Al", 0.9163, 0.1402, 0.8876], ["O", 0.0161, 0.0192, 0.6478], ["N", 0.0022, 0.4945, 0.9555], ["O", 0.3337, 0.5202, 0.9136], ["N", 0.3935, 0.0376, 0.9134], ["O", 0.7675, 0.1274, 0.7089], ["O", 0.1226, 0.4167, 0.789], ["Si", 0.73, 0.7597, 0.6735], ["Si", 0.4298, 0.5018, 0.682], ["O", 0.8779, 0.406, 0.7305], ["Si", 0.7792, 0.7525, 0.783], ["O", 0.0432, 0.8919, 0.8371], ["O", 0.548, 0.6902, 0.8669], ["O", 0.8762, 0.1757, 0.7641], ["O", 0.9935, 0.2947, 0.9169], ["Al", 0.3613, 0.395, 0.9363], ["N", 0.808, 0.9453, 0.8615], ["N", 0.375, 0.1766, 0.9591], ["O", 0.1881, 0.3176, 0.7456], ["O", 0.0898, 0.6552, 0.8176], ["O", 0.9801, 0.9982, 0.9666], ["O", 0.4167, 0.0957, 0.7976], ["O", 0.6355, 0.3128, 0.6499], ["O", 0.1598, 0.3014, 0.6478], ["Al", 0.3695, 0.563, 0.8736], ["O", 0.8816, 0.6704, 0.7386], ["O", 0.9928, 0.6157, 0.6932], ["O", 0.8439, 0.3803, 0.7862], ["N", 0.3377, 0.1635, 0.7467], ["O", 0.0464, 0.8697, 0.7031], ["O", 0.3617, 0.6891, 0.6443], ["O", 0.8426, 0.4531, 0.8786], ["Al", 0.3872, 0.8653, 0.931], ["O", 0.1695, 0.148, 0.7937], ["Si", 0.6903, 0.8924, 0.9301], ["Al", 0.2191, 0.499, 0.7542], ["Al", 0.6701, 0.0897, 0.6754], ["Si", 0.0703, 0.6721, 0.937], ["O", 0.082, 0.5238, 0.6501], ["Al", 0.0139, 0.1603, 0.9447], ["Si", 0.0072, 0.7566, 0.6747], ["O", 0.2666, 0.631, 0.86], ["O", 0.8194, 0.6924, 0.9637], ["O", 0.3233, 0.3997, 0.8563], ["O", 0.1546, 0.1593, 0.6983], ["O", 0.6886, 0.5038, 0.9161], ["O", 0.2877, 0.5225, 0.6892], ["Al", 0.2158, 0.5306, 0.9394], ["Si", 0.5449, 0.171, 0.9421], ["N", 0.1254, 0.8131, 0.9618], ["Si", 0.5065, 0.7647, 0.7751], ["Si", 0.2492, 0.8063, 0.7642], ["N", 0.5226, 0.5191, 0.96], ["N", 0.9668, 0.7036, 0.9142], ["O", 0.5786, 0.2187, 0.8652], ["N", 0.3096, 0.1574, 0.6488]]}, "structure_after_r2scan": {"lattice_angstrom": [[9.228, 5.328, 0.0], [-9.228, 5.328, 0.0], [0.0, 0.0, 44.802]], "sites_fractional": [["Si", 0.0157, 0.5015, 0.6145], ["Si", 0.1596, 0.8292, 0.612], ["Si", 0.9987, 0.0001, 0.6107], ["Si", 0.1628, 0.3257, 0.6113], ["Si", 0.3387, 0.6702, 0.6084], ["Si", 0.3268, 0.1629, 0.6104], ["Si", 0.4903, 0.4921, 0.6117], ["Si", 0.6685, 0.8318, 0.6115], ["Si", 0.5016, 0.0017, 0.6102], ["Si", 0.6628, 0.33, 0.6136], ["Si", 0.8329, 0.6694, 0.6157], ["Si", 0.8265, 0.1629, 0.6126], ["C", 0.1687, 0.6686, 0.5972], ["C", 0.3297, 0.9953, 0.598], ["C", 0.164, 0.1639, 0.5957], ["C", 0.3285, 0.4966, 0.597], ["C", 0.5055, 0.8367, 0.5969], ["C", 0.4981, 0.3313, 0.5976], ["C", 0.6635, 0.6608, 0.5994], ["C", 0.8323, 0.9991, 0.5977], ["C", 0.6659, 0.1685, 0.5967], ["C", 0.8388, 0.5011, 0.6031], ["C", 0.9958, 0.8313, 0.598], ["C", 0.9977, 0.33, 0.599], ["Si", 0.1663, 0.6669, 0.5554], ["Si", 0.3323, 0.9987, 0.5556], ["Si", 0.1662, 0.1663, 0.5547], ["Si", 0.332, 0.4985, 0.5552], ["Si", 0.5018, 0.8347, 0.5551], ["Si", 0.4998, 0.3329, 0.5557], ["Si", 0.6666, 0.6652, 0.5563], ["Si", 0.8331, 0.0, 0.5557], ["Si", 0.6667, 0.1674, 0.5554], ["Si", 0.8347, 0.5003, 0.5574], ["Si", 0.9988, 0.8326, 0.5558], ["Si", 0.9993, 0.3328, 0.5562], ["C", 0.1667, 0.5, 0.5415], ["C", 0.3333, 0.8333, 0.5415], ["C", 0.1667, 1.0, 0.5415], ["C", 0.3333, 0.3333, 0.5415], ["C", 0.5, 0.6667, 0.5415], ["C", 0.5, 0.1667, 0.5415], ["C", 0.6667, 0.5, 0.5415], ["C", 0.8333, 0.8333, 0.5415], ["C", 0.6667, 1.0, 0.5415], ["C", 0.8333, 0.3333, 0.5415], ["C", 0.0, 0.6667, 0.5415], ["C", 0.0, 0.1667, 0.5415], ["Si", 0.1667, 0.5, 0.4993], ["Si", 0.3333, 0.8333, 0.4993], ["Si", 0.1667, 1.0, 0.4993], ["Si", 0.3333, 0.3333, 0.4993], ["Si", 0.5, 0.6667, 0.4993], ["Si", 0.5, 0.1667, 0.4993], ["Si", 0.6667, 0.5, 0.4993], ["Si", 0.8333, 0.8333, 0.4993], ["Si", 0.6667, 1.0, 0.4993], ["Si", 0.8333, 0.3333, 0.4993], ["Si", 0.0, 0.6667, 0.4993], ["Si", 0.0, 0.1667, 0.4993], ["C", 0.1667, 0.6667, 0.4852], ["C", 0.3333, 0.0, 0.4852], ["C", 0.1667, 0.1667, 0.4852], ["C", 0.3333, 0.5, 0.4852], ["C", 0.5, 0.8333, 0.4852], ["C", 0.5, 0.3333, 0.4852], ["C", 0.6667, 0.6667, 0.4852], ["C", 0.8333, 0.0, 0.4852], ["C", 0.6667, 0.1667, 0.4852], ["C", 0.8333, 0.5, 0.4852], ["C", 0.0, 0.8333, 0.4852], ["C", 0.0, 0.3333, 0.4852], ["Si", 0.1667, 0.6667, 0.4431], ["Si", 0.3333, 0.0, 0.4431], ["Si", 0.1667, 0.1667, 0.4431], ["Si", 0.3333, 0.5, 0.4431], ["Si", 0.5, 0.8333, 0.4431], ["Si", 0.5, 0.3333, 0.4431], ["Si", 0.6667, 0.6667, 0.4431], ["Si", 0.8333, 0.0, 0.4431], ["Si", 0.6667, 0.1667, 0.4431], ["Si", 0.8333, 0.5, 0.4431], ["Si", 0.0, 0.8333, 0.4431], ["Si", 0.0, 0.3333, 0.4431], ["C", 1.0, 0.5, 0.4291], ["C", 0.1667, 0.8333, 0.4291], ["C", 0.0, 0.0, 0.4291], ["C", 0.1667, 0.3333, 0.4291], ["C", 0.3333, 0.6667, 0.4291], ["C", 0.3333, 0.1667, 0.4291], ["C", 0.5, 0.5, 0.4291], ["C", 0.6667, 0.8333, 0.4291], ["C", 0.5, 1.0, 0.4291], ["C", 0.6667, 0.3333, 0.4291], ["C", 0.8333, 0.6667, 0.4291], ["C", 0.8333, 0.1667, 0.4291], ["Si", 1.0, 0.5, 0.3869], ["Si", 0.1667, 0.8333, 0.3869], ["Si", 0.0, 0.0, 0.3869], ["Si", 0.1667, 0.3333, 0.3869], ["Si", 0.3333, 0.6667, 0.3869], ["Si", 0.3333, 0.1667, 0.3869], ["Si", 0.5, 0.5, 0.3869], ["Si", 0.6667, 0.8333, 0.3869], ["Si", 0.5, 1.0, 0.3869], ["Si", 0.6667, 0.3333, 0.3869], ["Si", 0.8333, 0.6667, 0.3869], ["Si", 0.8333, 0.1667, 0.3869], ["C", 0.1667, 0.6667, 0.3728], ["C", 0.3333, 0.0, 0.3728], ["C", 0.1667, 0.1667, 0.3728], ["C", 0.3333, 0.5, 0.3728], ["C", 0.5, 0.8333, 0.3728], ["C", 0.5, 0.3333, 0.3728], ["C", 0.6667, 0.6667, 0.3728], ["C", 0.8333, 0.0, 0.3728], ["C", 0.6667, 0.1667, 0.3728], ["C", 0.8333, 0.5, 0.3728], ["C", 0.0, 0.8333, 0.3728], ["C", 0.0, 0.3333, 0.3728], ["H", 0.1667, 0.6667, 0.3489], ["H", 0.3333, 0.0, 0.3489], ["H", 0.1667, 0.1667, 0.3489], ["H", 0.3333, 0.5, 0.3489], ["H", 0.5, 0.8333, 0.3489], ["H", 0.5, 0.3333, 0.3489], ["H", 0.6667, 0.6667, 0.3489], ["H", 0.8333, 0.0, 0.3489], ["H", 0.6667, 0.1667, 0.3489], ["H", 0.8333, 0.5, 0.3489], ["H", 0.0, 0.8333, 0.3489], ["H", 0.0, 0.3333, 0.3489], ["Si", 0.0006, 0.4996, 0.9975], ["Si", 0.1598, 0.8286, 0.9986], ["Si", 0.9997, 0.0016, 0.0022], ["Si", 0.1742, 0.3366, 0.9986], ["Si", 0.3364, 0.6699, 0.0005], ["Si", 0.3401, 0.1669, 0.9971], ["Si", 0.5051, 0.5047, 0.9982], ["Si", 0.6688, 0.8403, 0.0014], ["Si", 0.5, 0.0006, 0.0008], ["Si", 0.6635, 0.3302, 0.0011], ["Si", 0.8301, 0.6712, 0.0006], ["Si", 0.8372, 0.1722, 0.0026], ["C", 0.1654, 0.6652, 0.0131], ["C", 0.331, 0.9974, 0.0129], ["C", 0.1715, 0.1681, 0.0128], ["C", 0.3374, 0.5028, 0.0133], ["C", 0.5007, 0.836, 0.0144], ["C", 0.5002, 0.3351, 0.0136], ["C", 0.6663, 0.6708, 0.0143], ["C", 0.8351, 0.005, 0.0154], ["C", 0.6675, 0.1662, 0.015], ["C", 0.8336, 0.5019, 0.0118], ["C", 0.9981, 0.8339, 0.0146], ["C", 0.0053, 0.3381, 0.0137], ["Si", 0.1658, 0.6657, 0.0557], ["Si", 0.3323, 0.9993, 0.0555], ["Si", 0.1686, 0.1673, 0.0556], ["Si", 0.334, 0.5, 0.0557], ["Si", 0.4997, 0.8337, 0.0565], ["Si", 0.4992, 0.3333, 0.0558], ["Si", 0.666, 0.6669, 0.0563], ["Si", 0.8334, 0.0008, 0.057], ["Si", 0.6663, 0.1659, 0.0568], ["Si", 0.8338, 0.5005, 0.0556], ["Si", 0.9997, 0.8333, 0.0564], ["Si", 0.0019, 0.3352, 0.0561], ["C", 0.1667, 0.5, 0.0701], ["C", 0.3333, 0.8333, 0.0701], ["C", 0.1667, 1.0, 0.0701], ["C", 0.3333, 0.3333, 0.0701], ["C", 0.5, 0.6667, 0.0701], ["C", 0.5, 0.1667, 0.0701], ["C", 0.6667, 0.5, 0.0701], ["C", 0.8333, 0.8333, 0.0701], ["C", 0.6667, 1.0, 0.0701], ["C", 0.8333, 0.3333, 0.0701], ["C", 0.0, 0.6667, 0.0701], ["C", 0.0, 0.1667, 0.0701], ["Si", 0.1667, 0.5, 0.1124], ["Si", 0.3333, 0.8333, 0.1124], ["Si", 0.1667, 1.0, 0.1124], ["Si", 0.3333, 0.3333, 0.1124], ["Si", 0.5, 0.6667, 0.1124], ["Si", 0.5, 0.1667, 0.1124], ["Si", 0.6667, 0.5, 0.1124], ["Si", 0.8333, 0.8333, 0.1124], ["Si", 0.6667, 1.0, 0.1124], ["Si", 0.8333, 0.3333, 0.1124], ["Si", 0.0, 0.6667, 0.1124], ["Si", 0.0, 0.1667, 0.1124], ["C", 0.1667, 0.6667, 0.1265], ["C", 0.3333, 0.0, 0.1265], ["C", 0.1667, 0.1667, 0.1265], ["C", 0.3333, 0.5, 0.1265], ["C", 0.5, 0.8333, 0.1265], ["C", 0.5, 0.3333, 0.1265], ["C", 0.6667, 0.6667, 0.1265], ["C", 0.8333, 0.0, 0.1265], ["C", 0.6667, 0.1667, 0.1265], ["C", 0.8333, 0.5, 0.1265], ["C", 0.0, 0.8333, 0.1265], ["C", 0.0, 0.3333, 0.1265], ["Si", 0.1667, 0.6667, 0.1686], ["Si", 0.3333, 0.0, 0.1686], ["Si", 0.1667, 0.1667, 0.1686], ["Si", 0.3333, 0.5, 0.1686], ["Si", 0.5, 0.8333, 0.1686], ["Si", 0.5, 0.3333, 0.1686], ["Si", 0.6667, 0.6667, 0.1686], ["Si", 0.8333, 0.0, 0.1686], ["Si", 0.6667, 0.1667, 0.1686], ["Si", 0.8333, 0.5, 0.1686], ["Si", 0.0, 0.8333, 0.1686], ["Si", 0.0, 0.3333, 0.1686], ["C", 1.0, 0.5, 0.1825], ["C", 0.1667, 0.8333, 0.1825], ["C", 0.0, 0.0, 0.1825], ["C", 0.1667, 0.3333, 0.1825], ["C", 0.3333, 0.6667, 0.1825], ["C", 0.3333, 0.1667, 0.1825], ["C", 0.5, 0.5, 0.1825], ["C", 0.6667, 0.8333, 0.1825], ["C", 0.5, 1.0, 0.1825], ["C", 0.6667, 0.3333, 0.1825], ["C", 0.8333, 0.6667, 0.1825], ["C", 0.8333, 0.1667, 0.1825], ["Si", 1.0, 0.5, 0.2248], ["Si", 0.1667, 0.8333, 0.2248], ["Si", 0.0, 0.0, 0.2248], ["Si", 0.1667, 0.3333, 0.2248], ["Si", 0.3333, 0.6667, 0.2248], ["Si", 0.3333, 0.1667, 0.2248], ["Si", 0.5, 0.5, 0.2248], ["Si", 0.6667, 0.8333, 0.2248], ["Si", 0.5, 1.0, 0.2248], ["Si", 0.6667, 0.3333, 0.2248], ["Si", 0.8333, 0.6667, 0.2248], ["Si", 0.8333, 0.1667, 0.2248], ["C", 0.1667, 0.6667, 0.2389], ["C", 0.3333, 0.0, 0.2389], ["C", 0.1667, 0.1667, 0.2389], ["C", 0.3333, 0.5, 0.2389], ["C", 0.5, 0.8333, 0.2389], ["C", 0.5, 0.3333, 0.2389], ["C", 0.6667, 0.6667, 0.2389], ["C", 0.8333, 0.0, 0.2389], ["C", 0.6667, 0.1667, 0.2389], ["C", 0.8333, 0.5, 0.2389], ["C", 0.0, 0.8333, 0.2389], ["C", 0.0, 0.3333, 0.2389], ["H", 0.1667, 0.6667, 0.2628], ["H", 0.3333, 0.0, 0.2628], ["H", 0.1667, 0.1667, 0.2628], ["H", 0.3333, 0.5, 0.2628], ["H", 0.5, 0.8333, 0.2628], ["H", 0.5, 0.3333, 0.2628], ["H", 0.6667, 0.6667, 0.2628], ["H", 0.8333, 0.0, 0.2628], ["H", 0.6667, 0.1667, 0.2628], ["H", 0.8333, 0.5, 0.2628], ["H", 0.0, 0.8333, 0.2628], ["H", 0.0, 0.3333, 0.2628], ["N", 0.7065, 0.2312, 0.9188], ["Si", 0.8693, 0.3108, 0.9381], ["Si", 0.9611, 0.569, 0.7281], ["O", 0.6164, 0.1833, 0.7521], ["Al", 0.0243, 0.7705, 0.8083], ["O", 0.8473, 0.0323, 0.9216], ["N", 0.876, 0.8855, 0.7618], ["O", 0.3951, 0.6118, 0.7559], ["O", 0.4041, 0.366, 0.7052], ["N", 0.8415, 0.7004, 0.6555], ["N", 0.1153, 0.6095, 0.753], ["O", 0.1073, 0.004, 0.9205], ["O", 0.3389, 0.6784, 0.964], ["Al", 0.9876, 0.0038, 0.8425], ["Al", 0.4034, 0.0601, 0.8702], ["Si", 0.728, 0.2657, 0.8794], ["Si", 0.7931, 0.2656, 0.7549], ["O", 0.8417, 0.6551, 0.7988], ["Si", 0.2807, 0.0994, 0.9252], ["Si", 0.906, 0.8236, 0.7275], ["N", 0.633, 0.7497, 0.7958], ["Si", 0.7072, 0.7573, 0.8753], ["O", 0.2849, 0.1126, 0.8572], ["O", 0.676, 0.8633, 0.9657], ["O", 0.4568, 0.4683, 0.6475], ["O", 0.5463, 0.8828, 0.693], ["O", 0.2164, 0.6846, 0.9204], ["Al", 0.9864, 0.8461, 0.9401], ["O", 0.3786, 0.9169, 0.8435], ["N", 0.3676, 0.9079, 0.7387], ["Al", 0.0569, 0.2142, 0.7811], ["Al", 0.2659, 0.7227, 0.8321], ["Al", 0.015, 0.4946, 0.7916], ["O", 0.5076, 0.0212, 0.6469], ["O", 0.6778, 0.8288, 0.6479], ["O", 0.8609, 0.1927, 0.9651], ["N", 0.1811, 0.3372, 0.9596], ["N", 0.3733, 0.7965, 0.7931], ["N", 0.6425, 0.0174, 0.8115], ["Si", 0.4678, 0.9761, 0.8104], ["Si", 0.2681, 0.241, 0.724], ["Al", 0.6983, 0.9382, 0.7179], ["N", 0.3212, 0.2544, 0.9074], ["O", 0.7843, 0.662, 0.8672], ["O", 0.9086, 0.0763, 0.8141], ["Si", 0.7639, 0.0505, 0.8386], ["Si", 0.2569, 0.0634, 0.7806], ["Al", 0.7621, 0.9795, 0.7813], ["O", 0.2628, 0.7467, 0.69], ["N", 0.8004, 0.8551, 0.7043], ["O", 0.5034, 0.0079, 0.963], ["N", 0.4752, 0.083, 0.698], ["Si", 0.2604, 0.2363, 0.8717], ["N", 0.7161, 0.7552, 0.916], ["O", 0.129, 0.8062, 0.6487], ["O", 0.0741, 0.1517, 0.8694], ["Si", 0.4578, 0.0995, 0.7357], ["Si", 0.6717, 0.6081, 0.939], ["O", 0.5827, 0.6272, 0.6902], ["O", 0.8035, 0.1498, 0.6481], ["Si", 0.1586, 0.1526, 0.6618], ["N", 0.1569, 0.8764, 0.7786], ["N", 0.8146, 0.1874, 0.863], ["O", 0.6128, 0.895, 0.7538], ["O", 0.547, 0.88, 0.9168], ["Si", 0.8227, 0.5762, 0.8921], ["O", 0.6577, 0.3005, 0.9654], ["Al", 0.4689, 0.1614, 0.663], ["Si", 0.4032, 0.8923, 0.7022], ["Si", 0.2334, 0.6099, 0.6686], ["Al", 0.9136, 0.133, 0.8873], ["O", 0.0144, 0.015, 0.6474], ["N", 0.9999, 0.4886, 0.9554], ["O", 0.331, 0.5107, 0.9132], ["N", 0.3924, 0.0292, 0.9138], ["O", 0.7624, 0.1178, 0.709], ["O", 0.1166, 0.4034, 0.7885], ["Si", 0.728, 0.7527, 0.6734], ["Si", 0.4285, 0.4944, 0.6818], ["O", 0.8726, 0.3932, 0.7296], ["Si", 0.7733, 0.7401, 0.7837], ["O", 0.036, 0.8804, 0.8363], ["O", 0.5427, 0.6793, 0.8666], ["O", 0.8711, 0.161, 0.7636], ["O", 0.988, 0.2893, 0.9166], ["Al", 0.3581, 0.3847, 0.9364], ["N", 0.8021, 0.935, 0.8616], ["N", 0.372, 0.1719, 0.9588], ["O", 0.1839, 0.3067, 0.7451], ["O", 0.0855, 0.6432, 0.8166], ["O", 0.9855, 0.9995, 0.9657], ["O", 0.4094, 0.0814, 0.7972], ["O", 0.6313, 0.3069, 0.6495], ["O", 0.1587, 0.2961, 0.6476], ["Al", 0.3647, 0.5503, 0.8732], ["O", 0.8749, 0.6559, 0.7379], ["O", 0.9885, 0.6048, 0.6927], ["O", 0.8391, 0.3663, 0.7851], ["N", 0.332, 0.1516, 0.7463], ["O", 0.041, 0.8581, 0.7033], ["O", 0.36, 0.685, 0.6442], ["O", 0.8346, 0.4429, 0.8779], ["Al", 0.3859, 0.8558, 0.932], ["O", 0.1626, 0.135, 0.7929], ["Si", 0.6888, 0.8865, 0.9299], ["Al", 0.2142, 0.4866, 0.7542], ["Al", 0.6673, 0.0813, 0.6751], ["Si", 0.0684, 0.6647, 0.9366], ["O", 0.082, 0.5179, 0.6496], ["Al", 0.0072, 0.1602, 0.9451], ["Si", 0.0031, 0.7471, 0.6746], ["O", 0.2589, 0.6134, 0.8589], ["O", 0.8176, 0.6899, 0.9633], ["O", 0.3218, 0.3878, 0.8558], ["O", 0.151, 0.1501, 0.698], ["O", 0.6842, 0.4975, 0.9161], ["O", 0.2868, 0.5157, 0.6888], ["Al", 0.2161, 0.5257, 0.9392], ["Si", 0.5414, 0.1633, 0.9419], ["N", 0.1228, 0.8054, 0.9613], ["Si", 0.5008, 0.7518, 0.7752], ["Si", 0.2442, 0.7946, 0.7639], ["N", 0.5197, 0.5135, 0.9598], ["N", 0.9634, 0.6925, 0.9137], ["O", 0.5734, 0.2043, 0.8645], ["N", 0.308, 0.1521, 0.6486]]}, "definitions": "The barrier for holes is the channel's valence edge less the insulator's, and that for electrons is the insulator's conduction edge less the channel's. By our own rule, the glass's valence edge passes over one filled level for every 20 anions, which in oxides usually puts it 0.2 to 0.7 eV under the highest, and with nitrogen can put it further. Its conduction edge passes over up to as many empty levels that are spread over fewer than ten atoms.", "run_times": ["r²SCAN and HSE06 on the channel's crystal (8 atoms): 8 s on 16 vCPUs (Intel Xeon).", "melt, quench and vibrations of the glass with PET-MAD, 6 runs (123 atoms): 1,863 to 3,898 s each on 4 vCPUs (AMD EPYC).", "r²SCAN relaxation of the glass in the DFT code, 6 runs (123 atoms): 107 to 436 s each on 16 vCPUs (AMD EPYC, Intel Xeon).", "levels of the glass in the DFT code, once with HSE06 and twice with dielectric-dependent PBE0, 6 runs (123 atoms): 166 to 406 s each on 16 vCPUs (AMD EPYC, Intel Xeon).", "melt and quench of the insulator on the channel with PET-MAD, 10 runs (294 atoms): 638 to 1,647 s each on 16 vCPUs (AMD EPYC, Intel Xeon).", "r²SCAN relaxation of the stack in the DFT code, 10 runs (390 atoms): 145 to 636 s each on 16 vCPUs (AMD EPYC, Intel Xeon)."]}